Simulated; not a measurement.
{"formula": "AsOBr", "space_group": "C2", "property": "band gap under pressure", "method": {"name": "r²SCAN+rVV10, from cells of slightly less and more volume with the shape and atoms relaxed, at 0 K", "program": "dft", "known_error": "In our tests of r²SCAN on nine mostly stiff crystals without moments, the gap's dE/d ln V was on average 1.0 eV from the measured one and its dE/dP 7 meV per GPa, though a soft crystal's error per GPa can be many times that."}, "notes": ["Its molecules, chains or layers are only weakly bound to one another, so the modulus, and any slope per GPa, is rough.", "The remaining notes are on the crystal's structure and ground state.", "The gap in r²SCAN+rVV10 is typically 20 to 30% too narrow, by our tests."], "structure": {"cell": {"a": 10.725, "b": 4.467, "c": 6.105, "beta": 105.38}, "sites": [["As", "4c", 0.2042, 0, 0.3112], ["O", "4c", 0.2303, 0.38, 0.3992], ["Br", "4c", 0.1029, 0.4412, 0.8174]], "relaxed_in": "r²SCAN+rVV10", "starting_structure": "a guess, made by putting other elements into another crystal's structure, and relaxing or resizing it with learned potentials"}, "values": {"gap_slope_with_pressure_meV_per_GPa": -143, "gap_slope_with_log_volume_eV": 1.82, "least_direct_gap_slope_with_log_volume_eV": 1.82, "hydrostatic_bulk_modulus_GPa": 12.7}, "ground_state": {"method": "r²SCAN+rVV10", "program": "dft", "energy_above_hull_meV_per_atom": 1, "band_gap_eV": 2.92, "magnetic_order": "none"}, "notes_on_the_results": {"notes": ["With 2% less and more volume (steps of 0.02 in ln V), and the shape and atoms relaxed, the pressure changes by +0.27 and −0.24 GPa, which is a bulk modulus of 12.7 GPa. Each 1% of volume changes a by 0.43%, b by 0.23% and c by 0.23%, and the angles too.", "The r²SCAN+rVV10 gap changes by −37 meV when squeezed and by +36 meV when stretched, so dE/d ln V is 1.82 eV and dE/dP is −143.2 meV per GPa.", "The gap stays direct, so the least direct gap has nearly the same slope.", "The remaining notes are on the crystal's structure and ground state.", "The crystal's relaxation began in space group P1 with 6 atoms in the primitive cell, and ended within 0.03 Å of the higher symmetry of space group C2."]}, "run_times": {"this_property": ["r²SCAN+rVV10 relaxation in a fixed cell, 11 runs (6 atoms, 294 k-points): from 14 s (3 steps) to 67 s (6 steps) on 16 vCPUs (Intel Xeon), summing to 6.7 min.", "r²SCAN+rVV10 single point with band energies, 3 runs (6 atoms, 72 k-points, bands at 118 k-points): 16 to 18 s each on 4 vCPUs (Intel Xeon), summing to 50 s.", "Together these used 1.8 vCPU-hours."]}}